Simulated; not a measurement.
{"series": "Responses to fields and strains: HfO2 with 4 Y on cation sites and 2 anion vacancies, in a cell of 32 formula units, as a (111) film", "what_changes": "the strain", "about": "These values are gathered from the members' own records, and the series may have further members that aren't given here. A pair of members is compared in the methods that have both. The methods disagree on it if two put it in opposite orders, each by more than any stated margin, and it's otherwise too close to tell if one is within that margin. Signs are counted likewise. A percentage is null where the mean size is within the margin. Agreement between methods doesn't show that they're right.", "quantities": [{"quantity": "the polar phase's static permittivity normal to the film", "methods_and_checks": ["DFT, for one domain at 0 K, from structures that the learned potential PET-MAD proposed. Each functional has its own relaxations. Against measurements, the static permittivity of stress-free cells in r²SCAN+rVV10 had errors of −31 to +145% (8 values) in HfO2 and its alloys and −11 to +27% (6 values) in ZrO2 and its alloys."], "members": [{"member": "-2%", "r²SCAN+rVV10": 21.7, "r²SCAN": 22.3, "PBEsol": 23.1, "LDA": 22.0}, {"member": "0%", "r²SCAN+rVV10": 21.5, "r²SCAN": 21.8, "PBEsol": 23.0, "LDA": 22.5}, {"member": "2%", "note": "In LDA the polar cell lies 25% of the way from the pure phase to the tetragonal phase, so its piezoelectric constants can be far from an undistorted one's.", "r²SCAN+rVV10": 26.2, "r²SCAN": 26.2, "PBEsol": 28.4, "LDA": 25.4}], "agreement": {"margin": 0.3, "all methods": {"on_each_member's_sign": {"agree": 3, "disagree": 0}, "on_each_pair's_order": {"agree": 2, "disagree": 1}}, "r²SCAN against r²SCAN+rVV10": {"on_each_member's_sign": {"agree": 3, "disagree": 0}, "on_each_pair's_order": {"agree": 2, "disagree": 0, "too_close_to_tell": 1}, "mean_difference": 0.3, "mean_absolute_difference_as_percent_of_the_mean_size": 1.3, "mean_absolute_difference_in_changes_between_members_as_percent_of_their_mean_size": 12.8}, "PBEsol against r²SCAN+rVV10": {"on_each_member's_sign": {"agree": 3, "disagree": 0}, "on_each_pair's_order": {"agree": 2, "disagree": 0, "too_close_to_tell": 1}, "mean_difference": 1.7, "mean_absolute_difference_as_percent_of_the_mean_size": 7.3, "mean_absolute_difference_in_changes_between_members_as_percent_of_their_mean_size": 17.0}, "LDA against r²SCAN+rVV10": {"on_each_member's_sign": {"agree": 3, "disagree": 0}, "on_each_pair's_order": {"agree": 2, "disagree": 0, "too_close_to_tell": 1}, "mean_difference": 0.167, "mean_absolute_difference_as_percent_of_the_mean_size": 3.0, "mean_absolute_difference_in_changes_between_members_as_percent_of_their_mean_size": 38.3}}}, {"quantity": "the polar phase's e33, in C/m²", "methods_and_checks": ["DFT, for one domain at 0 K, from structures that the learned potential PET-MAD proposed. Each functional has its own relaxations. Signs are for an axis along the polarisation, as counted from the fluorite structure. This quantity wasn't checked against measurements in HfO2 or ZrO2."], "members": [{"member": "-2%", "r²SCAN+rVV10": -1.07, "r²SCAN": -0.9, "PBEsol": -1.01, "LDA": -1.19}, {"member": "0%", "r²SCAN+rVV10": -0.64, "r²SCAN": -0.61, "PBEsol": -0.53, "LDA": -0.7}, {"member": "2%", "note": "In LDA the polar cell lies 25% of the way from the pure phase to the tetragonal phase, so its piezoelectric constants can be far from an undistorted one's.", "r²SCAN+rVV10": -0.68, "r²SCAN": -1.55, "PBEsol": -0.63, "LDA": -0.49}], "agreement": {"margin": 0.015, "all methods": {"on_each_member's_sign": {"agree": 3, "disagree": 0}, "on_each_pair's_order": {"agree": 1, "disagree": 2}}, "r²SCAN against r²SCAN+rVV10": {"on_each_member's_sign": {"agree": 3, "disagree": 0}, "on_each_pair's_order": {"agree": 2, "disagree": 1}, "mean_difference": -0.223, "mean_absolute_difference_as_percent_of_the_mean_size": 44.8, "mean_absolute_difference_in_changes_between_members_as_percent_of_their_mean_size": 241.9}, "PBEsol against r²SCAN+rVV10": {"on_each_member's_sign": {"agree": 3, "disagree": 0}, "on_each_pair's_order": {"agree": 3, "disagree": 0}, "mean_difference": 0.0733, "mean_absolute_difference_as_percent_of_the_mean_size": 9.2, "mean_absolute_difference_in_changes_between_members_as_percent_of_their_mean_size": 14.0}, "LDA against r²SCAN+rVV10": {"on_each_member's_sign": {"agree": 3, "disagree": 0}, "on_each_pair's_order": {"agree": 2, "disagree": 1}, "mean_difference": 0.00333, "mean_absolute_difference_as_percent_of_the_mean_size": 15.5, "mean_absolute_difference_in_changes_between_members_as_percent_of_their_mean_size": 72.1}}}, {"quantity": "the polar phase's d33 with its plane clamped, in pm/V", "methods_and_checks": ["DFT, for one domain at 0 K, from structures that the learned potential PET-MAD proposed. Each functional has its own relaxations. Signs are for an axis along the polarisation, as counted from the fluorite structure. This quantity wasn't checked against measurements in HfO2 or ZrO2."], "members": [{"member": "-2%", "r²SCAN+rVV10": -2.13, "r²SCAN": -2.32, "PBEsol": -2.13, "LDA": -1.73}, {"member": "0%", "r²SCAN+rVV10": -0.38, "r²SCAN": -0.63, "PBEsol": -0.22, "LDA": 0.8}, {"member": "2%", "note": "In LDA the polar cell lies 25% of the way from the pure phase to the tetragonal phase, so its piezoelectric constants can be far from an undistorted one's.", "r²SCAN+rVV10": 7.72, "r²SCAN": 6.56, "PBEsol": 9.42, "LDA": 3.82}], "agreement": {"margin": 0.05, "all methods": {"on_each_member's_sign": {"agree": 2, "disagree": 1}, "on_each_pair's_order": {"agree": 3, "disagree": 0}}, "r²SCAN against r²SCAN+rVV10": {"on_each_member's_sign": {"agree": 3, "disagree": 0}, "on_each_pair's_order": {"agree": 3, "disagree": 0}, "mean_difference": -0.533, "mean_absolute_difference_as_percent_of_the_mean_size": 15.6, "mean_absolute_difference_in_changes_between_members_as_percent_of_their_mean_size": 9.8}, "PBEsol against r²SCAN+rVV10": {"on_each_member's_sign": {"agree": 3, "disagree": 0}, "on_each_pair's_order": {"agree": 3, "disagree": 0}, "mean_difference": 0.62, "mean_absolute_difference_as_percent_of_the_mean_size": 18.2, "mean_absolute_difference_in_changes_between_members_as_percent_of_their_mean_size": 17.3}, "LDA against r²SCAN+rVV10": {"on_each_member's_sign": {"agree": 2, "disagree": 1}, "on_each_pair's_order": {"agree": 3, "disagree": 0}, "mean_difference": -0.773, "mean_absolute_difference_as_percent_of_the_mean_size": 53.6, "mean_absolute_difference_in_changes_between_members_as_percent_of_their_mean_size": 51.6}}}, {"quantity": "the tetragonal phase's static permittivity normal to the film, with its fourfold axis at about 55° to the film's normal", "methods_and_checks": ["DFT, for one domain at 0 K, from structures that the learned potential PET-MAD proposed. Each functional has its own relaxations. Against measurements, the static permittivity of stress-free cells in r²SCAN+rVV10 had errors of −31 to +145% (8 values) in HfO2 and its alloys and −11 to +27% (6 values) in ZrO2 and its alloys."], "members": [{"member": "-2%", "note": "In every method the tetragonal cell has distorted with the cell's own period, and only 52 to 67% of the Hf and Zr that could have eight bonds keep them. That can halve its permittivity.", "r²SCAN+rVV10": 63.0, "r²SCAN": 42.2, "PBEsol": 56.9, "LDA": 51.3}, {"member": "0%", "note": "In every method the tetragonal cell has distorted with the cell's own period, and only 52 to 57% of the Hf and Zr that could have eight bonds keep them. That can halve its permittivity.", "r²SCAN+rVV10": 26.4, "r²SCAN": 26.9, "PBEsol": 28.1, "LDA": 27.2}, {"member": "2%", "note": "In every method the tetragonal cell has distorted with the cell's own period, and only 33 to 38% of the Hf and Zr that could have eight bonds keep them. That can halve its permittivity.", "r²SCAN+rVV10": 26.0, "r²SCAN": 26.5, "PBEsol": 28.9, "LDA": 27.1}], "agreement": {"margin": 0.4, "all methods": {"on_each_member's_sign": {"agree": 3, "disagree": 0}, "on_each_pair's_order": {"agree": 2, "disagree": 0, "too_close_to_tell": 1}}, "r²SCAN against r²SCAN+rVV10": {"on_each_member's_sign": {"agree": 3, "disagree": 0}, "on_each_pair's_order": {"agree": 2, "disagree": 0, "too_close_to_tell": 1}, "mean_difference": -6.6, "mean_absolute_difference_as_percent_of_the_mean_size": 18.9, "mean_absolute_difference_in_changes_between_members_as_percent_of_their_mean_size": 57.6}, "PBEsol against r²SCAN+rVV10": {"on_each_member's_sign": {"agree": 3, "disagree": 0}, "on_each_pair's_order": {"agree": 2, "disagree": 0, "too_close_to_tell": 1}, "mean_difference": -0.5, "mean_absolute_difference_as_percent_of_the_mean_size": 9.3, "mean_absolute_difference_in_changes_between_members_as_percent_of_their_mean_size": 24.3}, "LDA against r²SCAN+rVV10": {"on_each_member's_sign": {"agree": 3, "disagree": 0}, "on_each_pair's_order": {"agree": 2, "disagree": 0, "too_close_to_tell": 1}, "mean_difference": -3.27, "mean_absolute_difference_as_percent_of_the_mean_size": 11.8, "mean_absolute_difference_in_changes_between_members_as_percent_of_their_mean_size": 34.6}}}]}